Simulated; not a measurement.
{"material": "amorphous Sb₂₀Ge₁₆Se₆₄", "nominal_atomic_percent": {"Ge": 16.0, "Sb": 20.0, "Se": 64.0}, "how_its_cells_were_made": "A learned potential (a NEP) cooled 6 melts of about 100 atoms (starting temperature 1200 K) at 0.7 K/ps, under 0.3 GPa, and another, PET-MAD, annealed them. VASP, in r²SCAN+rVV10 without spin, then relaxed each glass's atoms and volume at 0 K. The melts were cooled under a load, which was chosen to bring six trial glasses near their measured densities. So fast a quench leaves more disorder than a real glass has, and the composition may really crystallise or unmix.", "cell": "Number 4 of 6. One cell's values scatter about the glass's.", "atoms_in_the_cell": {"Ge": 16, "Sb": 20, "Se": 64}, "structure": {"method": "A learned potential's quench, last relaxed in r²SCAN+rVV10 by our DFT code.", "cubic_cell_side_angstrom": 14.676, "positions_angstrom": {"Ge": [[8.48, 14.43, 3.74], [3.59, 11.94, 8.49], [2.59, 3.19, 11.43], [11.25, 7.02, 0.89], [7.97, 4.33, 9.99], [1.0, 9.61, 13.4], [5.85, 10.23, 10.75], [12.18, 1.57, 13.78], [7.0, 11.45, 7.54], [2.64, 5.8, 2.85], [4.27, 4.16, 14.52], [8.62, 9.77, 13.29], [0.7, 11.51, 1.74], [13.68, 6.1, 3.82], [12.41, 2.47, 5.06], [6.6, 0.18, 6.15]], "Sb": [[8.32, 13.1, 11.37], [4.18, 1.03, 9.44], [3.89, 8.04, 12.81], [7.8, 8.56, 3.94], [0.67, 2.95, 2.79], [14.28, 2.15, 10.31], [5.0, 1.46, 1.78], [14.02, 14.56, 1.51], [11.86, 8.77, 12.16], [12.0, 12.93, 10.88], [6.99, 3.63, 7.01], [10.23, 4.94, 12.9], [10.71, 12.97, 6.14], [5.54, 6.08, 5.11], [3.79, 9.31, 2.3], [7.87, 13.86, 0.3], [12.99, 9.02, 8.61], [1.07, 12.44, 10.58], [11.65, 9.08, 5.08], [11.09, 3.02, 8.31]], "Se": [[9.26, 8.02, 11.88], [14.45, 1.88, 14.42], [10.0, 13.83, 9.52], [10.7, 3.14, 0.04], [2.51, 11.26, 3.32], [6.92, 7.87, 6.29], [7.72, 4.21, 12.29], [6.89, 6.3, 2.97], [7.91, 2.15, 8.97], [3.1, 0.93, 11.87], [8.77, 1.08, 5.69], [4.82, 10.79, 6.83], [6.34, 3.41, 0.64], [13.82, 13.44, 9.13], [13.48, 3.97, 8.68], [12.68, 0.69, 6.51], [0.47, 6.09, 1.93], [14.12, 8.18, 4.88], [8.61, 11.07, 5.9], [5.02, 1.94, 6.39], [11.91, 1.65, 11.41], [13.6, 12.41, 2.99], [4.26, 4.73, 12.19], [14.18, 10.9, 12.08], [2.6, 14.07, 8.08], [1.69, 10.59, 8.87], [3.07, 3.79, 3.9], [1.38, 7.5, 12.42], [9.94, 11.73, 12.96], [5.3, 14.12, 0.17], [6.27, 13.56, 4.23], [4.56, 8.35, 10.29], [8.57, 0.54, 12.88], [0.02, 9.4, 0.88], [12.79, 6.6, 13.89], [8.78, 9.65, 1.02], [11.46, 5.89, 3.03], [2.86, 2.38, 0.42], [3.8, 6.3, 0.83], [12.68, 11.23, 6.14], [7.8, 10.22, 9.42], [9.14, 6.11, 0.32], [0.45, 3.98, 12.01], [11.27, 10.48, 9.91], [12.4, 1.98, 2.77], [3.17, 10.5, 13.61], [3.28, 7.55, 4.4], [11.8, 14.11, 0.05], [1.14, 13.17, 0.14], [11.12, 9.44, 1.1], [1.25, 0.55, 3.34], [8.34, 1.2, 1.89], [12.9, 7.17, 10.47], [11.08, 7.87, 7.29], [10.77, 3.98, 5.89], [9.99, 5.28, 9.25], [5.97, 10.31, 3.21], [4.65, 12.28, 10.6], [6.05, 5.22, 8.84], [2.71, 3.16, 9.05], [14.34, 4.12, 5.16], [6.73, 13.72, 8.22], [6.35, 10.44, 13.1], [10.37, 13.04, 3.53]]}}, "density": {"method": "The volume that VASP's r²SCAN+rVV10 gave after the learned potential's quench.", "known_error": "It was about 4% under the measured density in 32 chalcogenide glasses and films.", "g_per_cm3": 4.54}, "thermal_conductivity": {"method": "Calculated by the harmonic theory of Allen and Feldman, in r²SCAN+rVV10 without spin, by our plane-wave PAW DFT code. That relaxed the cell's atoms again at its volume, to 0.003 eV/Å, and found its force constants by perturbation theory, at 300 eV and Γ. They were interpolated to 4×4×4 wavevectors, with the long-ranged forces of the Born charges. A mode's diffusivity sums its couplings to the others by the heat flux, and we gave that sum's delta function a Gaussian's standard deviation of 0.37 meV, which is four spacings of the lower half of the modes. The modes have Bose–Einstein statistics, and the structure is frozen at every temperature. Anharmonicity, the long free paths of sound waves, any electrons' heat and a film's interfaces are left out.", "known_error": "It usually reads low, and it failed its check on changes. For about 35 chalcogenide glasses and films at room temperature, it gave a median of about 0.75 of the measured value, and 0.6 to 1.15 for eight in ten. Most bulk selenides read about 0.7, as did Ge₂Sb₂Te₅, the best-measured film, while one laboratory's films and two Te-rich glasses mostly read high. It followed the changes among bulk Ge–Ga–Se glasses, but among like tellurides it did worse than assuming none. Other temperatures are unchecked, and many such glasses soften or crystallise below 600 K.", "at_300_k_w_per_m_k": 0.145, "along_x_y_and_z_at_300_k_w_per_m_k": [0.147, 0.143, 0.145], "by_temperature_w_per_m_k": {"100 K": 0.131, "150 K": 0.139, "200 K": 0.142, "250 K": 0.144, "300 K": 0.145, "400 K": 0.146, "500 K": 0.147, "600 K": 0.147}}, "dielectric_response": {"method": "Perturbation theory in r²SCAN+rVV10 by our DFT code, on one shifted k-point, with the ions' part from the harmonic modes at Γ. One soft mode can dominate that part in a cell.", "known_error": "These weren't checked against measurements, and defect levels in a quenched cell's gap can inflate them. In 99 chalcogenide cells the electronic constant was a median 6% above that of a method in VASP, and the static one 9%.", "electronic_dielectric_constant": 7.71, "static_dielectric_constant": 21.9, "mean_born_charges_e": {"Ge": 2.55, "Sb": 2.86, "Se": -1.53}}, "run_times": ["r²SCAN+rVV10 relaxation, perturbation theory with a field and Allen–Feldman sums in our DFT code (100 atoms): 1,195 s on 16 vCPUs (AMD EPYC)."]}